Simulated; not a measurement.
{"formula": "Na2Mg2(C2O4)3·2H2O", "space_group": "P2_1/c", "property": "electric field gradients and quadrupole couplings", "method": {"name": "r²SCAN+rVV10", "program": "dft", "known_error": "In our tests on 74 crystals, 83 quadrupole couplings of various elements lay typically 10% from the measured ones, and within 25% four times in five, though small ones can be far off."}, "notes": ["The gradients are for atoms at rest. Vzz is the tensor's principal value of largest size. A coupling is the size of eQVzz/h, for the isotope's tabulated quadrupole moment Q (Stone, IAEA, INDC(NDS)-0833, 2021). A site's number counts its element's sites in the structure's order.", "Our tests had no ²H. Where water or a CH₃, NH₃ or NH₄ group turns, a measured coupling is an average, and can be far smaller.", "The remaining notes are on the crystal's structure and ground state.", "The gap in r²SCAN+rVV10 is typically 20 to 30% too narrow, by our tests."], "structure": {"cell": {"a": 5.84, "b": 15.516, "c": 6.809, "beta": 100.51}, "sites": [["Na", "4e", 0.0342, 0.1827, 0.1913], ["Mg", "4e", 0.2312, 0.1001, 0.79], ["H", "4e", 0.3356, 0.0271, 0.1472], ["H", "4e", 0.4615, 0.1189, 0.1577], ["C", "4e", 0.0039, 0.5371, 0.076], ["C", "4e", 0.297, 0.6486, 0.7111], ["C", "4e", 0.4434, 0.7327, 0.7375], ["O", "4e", 0.08, 0.6567, 0.6712], ["O", "4e", 0.1038, 0.1045, 0.4867], ["O", "4e", 0.1155, 0.5244, 0.2492], ["O", "4e", 0.3225, 0.0859, 0.093], ["O", "4e", 0.346, 0.2241, 0.7781], ["O", "4e", 0.346, 0.6992, 0.2734], ["O", "4e", 0.4123, 0.5797, 0.7312]], "relaxed_in": "r²SCAN+rVV10", "starting_structure": "a measured one from the Crystallography Open Database"}, "values": {"sites": {"Na": {"Vzz_1e21_V_per_m2": -0.92, "asymmetry": 0.26, "Vzz_axis": "along a (towards a neighbouring O)", "isotope": "23Na", "quadrupole_coupling_size_MHz": 2.32, "highest_NQR_line_MHz": 1.17}, "Mg": {"Vzz_1e21_V_per_m2": 1.16, "asymmetry": 0.35, "isotope": "25Mg", "quadrupole_coupling_size_MHz": 5.6, "highest_NQR_line_MHz": 1.64}, "H1": {"Vzz_1e21_V_per_m2": 3.39, "asymmetry": 0.11, "isotope": "2H", "quadrupole_coupling_size_MHz": 0.234, "highest_NQR_line_MHz": 0.182}, "H2": {"Vzz_1e21_V_per_m2": 2.94, "asymmetry": 0.13, "isotope": "2H", "quadrupole_coupling_size_MHz": 0.203, "highest_NQR_line_MHz": 0.159}, "C1": {"Vzz_1e21_V_per_m2": 3.76, "asymmetry": 0.26}, "C2": {"Vzz_1e21_V_per_m2": 3.91, "asymmetry": 0.35}, "C3": {"Vzz_1e21_V_per_m2": 3.79, "asymmetry": 0.26}, "O1": {"Vzz_1e21_V_per_m2": -13.3, "asymmetry": 0.54, "isotope": "17O", "quadrupole_coupling_size_MHz": 8.24, "highest_NQR_line_MHz": 2.35}, "O2": {"Vzz_1e21_V_per_m2": -12.2, "asymmetry": 0.52, "isotope": "17O", "quadrupole_coupling_size_MHz": 7.54, "highest_NQR_line_MHz": 2.16}, "O3": {"Vzz_1e21_V_per_m2": -12.2, "asymmetry": 0.53, "isotope": "17O", "quadrupole_coupling_size_MHz": 7.57, "highest_NQR_line_MHz": 2.17}, "O4": {"Vzz_1e21_V_per_m2": -12.8, "asymmetry": 0.79, "isotope": "17O", "quadrupole_coupling_size_MHz": 7.93, "highest_NQR_line_MHz": 2.17}, "O5": {"Vzz_1e21_V_per_m2": -12.0, "asymmetry": 0.64, "isotope": "17O", "quadrupole_coupling_size_MHz": 7.43, "highest_NQR_line_MHz": 2.09}, "O6": {"Vzz_1e21_V_per_m2": -12.9, "asymmetry": 0.38, "isotope": "17O", "quadrupole_coupling_size_MHz": 7.97, "highest_NQR_line_MHz": 2.33}, "O7": {"Vzz_1e21_V_per_m2": -12.2, "asymmetry": 0.56, "isotope": "17O", "quadrupole_coupling_size_MHz": 7.54, "highest_NQR_line_MHz": 2.14}}}, "ground_state": {"method": "r²SCAN+rVV10", "program": "dft", "energy_above_hull_meV_per_atom": 72, "magnetic_order": "none"}, "run_times": {"this_property": ["r²SCAN+rVV10 single point with electric field gradients (56 atoms, 72 k-points): 28 s on 16 vCPUs (AMD EPYC)."]}}